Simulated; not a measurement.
{"formula": "K2GeSeS2", "space_group": "P-1", "property": "spin–orbit splittings at the band edges", "method": {"name": "r²SCAN with spin–orbit coupling", "program": "dft", "known_error": "In our tests on 11 semiconductors with no atom heavier than tellurium, r²SCAN's split-off energies were typically 5% under the measured ones (in Carrier and Wei, arXiv:cond-mat/0403409), while its gaps are usually too narrow, and its spin splittings have had only one test against measurement (Sakano et al., arXiv:1205.3005)."}, "notes": ["The bands, and so the gap, were made self-consistent with spin–orbit coupling, with no atom moved.", "The crystal has an inversion, which with time reversal keeps every level twofold, so no band's spins are split.", "Coordinates of k are in the reciprocal axes of the conventional cell.", "The remaining notes are on the crystal's structure and ground state.", "The gap in r²SCAN+rVV10 is typically 20 to 30% too narrow, by our tests."], "structure": {"cell": {"a": 6.68, "b": 7.276, "c": 8.187, "alpha": 74.66, "beta": 71.65, "gamma": 67.2}, "sites": [["K", "2i", 0.0938, 0.1881, 0.1327], ["K", "2i", 0.3631, 0.5442, 0.301], ["Ge", "2i", 0.365, 0.0553, 0.6854], ["Se", "2i", 0.1549, 0.3838, 0.7194], ["S", "2i", 0.2847, 0.9527, 0.4766], ["S", "2i", 0.3751, 0.8242, 0.914]], "relaxed_in": "r²SCAN+rVV10", "starting_structure": "a calculated one from the Open Quantum Materials Database"}, "values": {"r²SCAN_gap_without_the_coupling_eV": 2.55, "r²SCAN_gap_with_the_coupling_eV": 2.53, "valence_top_at": "near k = (0.25, 0.54, −0.25)", "conduction_bottom_at": "zone-boundary point k = (0, 0.5, 0)", "valence_spin_splitting_meV": 0, "valence_spin_splitting_coefficient_α_eV_Å": 0, "conduction_spin_splitting_meV": 0, "conduction_spin_splitting_coefficient_α_eV_Å": 0}, "ground_state": {"method": "r²SCAN+rVV10", "program": "dft", "energy_above_hull_meV_per_atom": 2, "magnetic_order": "none"}, "notes_on_the_results": {"notes": ["Without the coupling, neither edge is a threefold level that lies clear of the other bands, so no split-off energy is given."]}, "run_times": {"this_property": ["r²SCAN single point (12 atoms, 36 k-points): 14 s on 4 vCPUs (Intel Xeon).", "r²SCAN single point (12 atoms, 120 k-points): 7 s on 16 vCPUs (Intel Xeon).", "r²SCAN single point with band energies, 2 runs (12 atoms, 36 k-points): 6 s (bands at 53 k-points) and 14 s (bands at 131 k-points) on 16 vCPUs (Intel Xeon).", "r²SCAN single point with band energies (12 atoms, 36 k-points, bands at 30 k-points): 21 s on 4 vCPUs (Intel Xeon).", "r²SCAN+SOC single point with band energies (12 atoms, 36 k-points, with a search for the band edges over many further k-points): 23 s on 16 vCPUs (Intel Xeon).", "Together these used 16 vCPU-minutes."]}}